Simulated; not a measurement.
{"formula": "Fe2RhPt8", "space_group": "C2/m", "property": "orbital make-up of the electronic states", "method": {"name": "r²SCAN, with Löwdin's projections of the states", "program": "our DFT code", "known_error": "In our tests on 61 crystals, our DFT code and VASP agreed within 0.05 eV on a centre and 1 point on a share nine times in ten, but another choice of orbitals often changes a share by 10 to 60% of itself, and typically moves a centre by 0.1 eV, or by 0.3 for an early metal's d and 0.7 for a metal's p."}, "notes": ["Our DFT code projects the states on free atoms' orbitals, made orthogonal by Löwdin's method, and our own script averages over energy, so counts and shares are approximate.", "A shell's centre is the mean energy of the middle 80% of its filled states, over all its element's atoms, and its marks are the means around their 10% and 90% points. Its count includes its share of the bonds, so a formally empty shell has one too.", "Energies are from the Fermi level, and states are counted down to −12 eV. A shell may have gaps between its marks, so its centre is a mean and needn't be a level. Weight in a distant band can pull a mark far out, and the centre too.", "Densities of states are of both spins, and are converged to about 5%, except beside narrow peaks and in dips. Those at the Fermi level are averaged over about 0.1 eV, so beside a steep edge they take in its tail.", "The rest of the states lies in shells that aren't named, such as most elements' outer s, or in no orbital, as between the atoms. Most metals' empty p shells aren't projected on, so their neighbours' counts and shares take in part of that weight.", "These states are calculated without spin–orbit coupling, which would split Pt 5d.", "The remaining notes are on the crystal's structure and ground state.", "r²SCAN puts the magnetic metals Cr, Fe and Co too low in energy beside many of their compounds, so one that has been made can seem unstable, most of all where that element is among its competing phases.", "The magnetic orders were compared without spin–orbit coupling, which is strong on Rh, and can change which is lowest.", "r²SCAN can give a metal moments that are too large, or that the real one lacks, and can choose the wrong order."], "structure": {"cell": {"a": 14.002, "b": 3.895, "c": 6.196, "beta": 106.33}, "sites": [["Fe", "4i", 0.2751, 0, 0.3535], ["Rh", "2a", 0, 0, 0], ["Pt", "4i", 0.0984, 0, 0.4567], ["Pt", "4i", 0.1814, 0, 0.9144], ["Pt", "4i", 0.3568, 0, 0.799], ["Pt", "4i", 0.4527, 0, 0.2715]], "relaxed_in": "r²SCAN", "starting_structure": "a calculated one from the Alexandria database"}, "values": {"filled_shells": {"Fe 3d": {"electrons_per_atom": 6.4, "centre_eV": -3.9, "lower_mark_eV": -6.0, "upper_mark_eV": -1.2}, "Rh 4d": {"electrons_per_atom": 8.2, "centre_eV": -2.45, "lower_mark_eV": -5.5, "upper_mark_eV": -0.4}, "Pt 5d": {"electrons_per_atom": 9.0, "centre_eV": -3.55, "lower_mark_eV": -6.1, "upper_mark_eV": -0.9}}, "states_at_the_fermi_level_per_eV_per_atom": 0.87, "mean_states_per_eV_per_atom_in_ranges_from_the_fermi_level": {"−1.5 to 0 eV": 1.11, "−0.3 to 0 eV": 0.97, "0 to 0.3 eV": 0.75, "0 to 1.5 eV": 0.82}, "shares_at_the_fermi_level_percent": {"Pt 5d": 63, "Rh 4d": 15, "Fe 3d": 13, "the rest": 9}, "states_at_the_fermi_level_per_eV_per_atom_of_its_element": {"Fe 3d": 0.62, "Rh 4d": 1.4, "Pt 5d": 0.75}}, "ground_state": {"method": "r²SCAN", "program": "our DFT code", "energy_above_hull_meV_per_atom": 38, "magnetic_order": "ferromagnetic"}, "notes_on_the_results": {"notes": ["Within 1.5 eV of the Fermi level the density of states, per eV and atom and averaged over about 0.1 eV, is highest (1.25) at the lower end of that range. Within 1.5 eV of the Fermi level it is lowest (0.61) at the upper end of that range."]}, "run_times": {"this_property": ["Our DFT code, r²SCAN single point with density of states (11 atoms, 600 k-points, 3,564-point k-mesh for the density of states, spin-polarised): 5.2 min on 16 vCPUs (Intel Xeon)."]}}